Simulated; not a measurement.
{"formula": "Ag2HgSnSeS3", "space_group": "Cm", "property": "Bader charges", "method": {"name": "r²SCAN+rVV10, with Bader's analysis of the density", "program": "our DFT code", "known_error": "In our tests on over 100 crystals, our DFT code's and VASP's mean charges of an element differed by 0.01 e in the median, and by about 0.3 e at most, in perchlorates, where our DFT code's match a calculation with all the electrons."}, "notes": ["A Bader charge is not an oxidation state: in a salt it's usually smaller, and in an alloy it also counts how the atoms share the space.", "Our own script averages the atoms' charges, and gives any maximum of the density on a bond between two like atoms of a non-metal or metalloid to those atoms.", "The values leave out spin–orbit coupling.", "The remaining notes are on the crystal's structure and ground state.", "The ground state's two gaps alone don't show whether spin–orbit coupling has inverted the bands.", "r²SCAN+rVV10 puts Cu's and Ag's filled d levels too high, so such a compound's gap is typically 0.6 to 1.1 eV too narrow, and can close."], "structure": {"cell": {"a": 8.246, "b": 8.095, "c": 7.248, "beta": 124.23}, "sites": [["Ag", "4b", 0, 0.2254, 0], ["Hg", "2a", 0.466, 0, 0.4846], ["Sn", "2a", 0.9735, 0, 0.4836], ["Se", "2a", 0.3462, 0, 0.7523], ["S", "2a", 0.8483, 0, 0.7147], ["S", "4b", 0.3643, 0.2616, 0.2386]], "relaxed_in": "r²SCAN+rVV10", "starting_structure": "a calculated one from the Open Quantum Materials Database"}, "values": {"mean_charges_e": {"Ag": 0.41, "Hg": 0.55, "Sn": 1.5, "Se": -0.58, "S": -0.76}, "mean_basin_volumes_Å3": {"Ag": 22.3, "Hg": 25.4, "Sn": 19.5, "Se": 30.7, "S": 26.6}}, "ground_state": {"method": "r²SCAN+rVV10", "program": "our DFT code", "energy_above_hull_meV_per_atom": 31, "magnetic_order": "none"}, "run_times": {"this_property": ["Our DFT code, r²SCAN+rVV10 single point with Bader charges (8 atoms, 200 k-points): 53 s on 4 vCPUs (AMD EPYC)."]}}